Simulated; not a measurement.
{"series": "Splitting the dimer of M(vinyl)Cl2, in the gas", "what_changes": "the central atom, M", "about": "These values are gathered from the members' own records, and the series may have further members that aren't given here. A pair of members is compared in the methods that have both. The methods disagree on it if two put it in opposite orders, each by more than any stated margin, and it's otherwise too close to tell if one is within that margin. Signs are counted likewise. A percentage is null where the mean size is within the margin. Agreement between methods doesn't show that they're right.", "quantities": [{"quantity": "the reaction's enthalpy at 298 K, in kJ/mol", "methods_and_checks": ["Single points, in Gaussian bases, on PBE0-D3(BJ) structures, with shared vibrational and spin–orbit terms. CCSD(T) is in a triple-zeta basis, with MP2's correction to quadruple zeta. A member may never have been made. The check that follows covers only the members that are marked as within it. On 20 measured enthalpies of splitting dimers (halides of Li, Na, K, Al, Ga, In, Sn and Fe, and Al2Me6), ωB97M-V is off by a mean of 5 kJ/mol (3.1%), and passes the marks that were set beforehand."], "members": [{"member": "B(vinyl)Cl2", "note": "The lowest dimer found is a loose pair, with no bonded bridge.", "ωB97M-V": 16.5, "PBE0-D3(BJ)": 15.6, "r²SCAN-D4": 14.8, "ωB97M(2)": 14.3, "CCSD(T)": 14.6}, {"member": "Al(vinyl)Cl2", "note": "The dimer is bridged by 2 Cl.", "ωB97M-V": 120.5, "PBE0-D3(BJ)": 125.4, "r²SCAN-D4": 121.3, "ωB97M(2)": 118.0, "CCSD(T)": 118.6}, {"member": "Ga(vinyl)Cl2", "note": "The dimer is bridged by 2 Cl.", "ωB97M-V": 90.6, "PBE0-D3(BJ)": 92.3, "r²SCAN-D4": 93.7, "ωB97M(2)": 91.7, "CCSD(T)": 91.4}, {"member": "In(vinyl)Cl2", "note": "The dimer is bridged by 2 Cl.", "ωB97M-V": 125.2, "PBE0-D3(BJ)": 122.1, "r²SCAN-D4": 125.9, "ωB97M(2)": 126.6, "CCSD(T)": 125.9}], "agreement": {"margin": 4.0, "all methods": {"on_each_member's_sign": {"agree": 4, "disagree": 0}, "on_each_pair's_order": {"agree": 5, "disagree": 0, "too_close_to_tell": 1}}, "PBE0-D3(BJ) against ωB97M-V": {"on_each_member's_sign": {"agree": 4, "disagree": 0}, "on_each_pair's_order": {"agree": 5, "disagree": 0, "too_close_to_tell": 1}, "mean_difference": 0.65, "mean_absolute_difference_as_percent_of_the_mean_size": 3.0, "mean_absolute_difference_in_changes_between_members_as_percent_of_their_mean_size": 7.5}, "r²SCAN-D4 against ωB97M-V": {"on_each_member's_sign": {"agree": 4, "disagree": 0}, "on_each_pair's_order": {"agree": 6, "disagree": 0}, "mean_difference": 0.725, "mean_absolute_difference_as_percent_of_the_mean_size": 1.8, "mean_absolute_difference_in_changes_between_members_as_percent_of_their_mean_size": 4.1}, "ωB97M(2) against ωB97M-V": {"on_each_member's_sign": {"agree": 4, "disagree": 0}, "on_each_pair's_order": {"agree": 6, "disagree": 0}, "mean_difference": -0.55, "mean_absolute_difference_as_percent_of_the_mean_size": 2.0, "mean_absolute_difference_in_changes_between_members_as_percent_of_their_mean_size": 4.2}, "CCSD(T) against ωB97M-V": {"on_each_member's_sign": {"agree": 4, "disagree": 0}, "on_each_pair's_order": {"agree": 6, "disagree": 0}, "mean_difference": -0.575, "mean_absolute_difference_as_percent_of_the_mean_size": 1.5, "mean_absolute_difference_in_changes_between_members_as_percent_of_their_mean_size": 3.0}}}]}